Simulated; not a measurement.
{"formula": "Zr3RhAl3Ge2", "space_group": "P-62m", "property": "electric field gradients and quadrupole couplings", "method": {"name": "r²SCAN", "program": "dft", "known_error": "In our tests on 74 crystals, 83 quadrupole couplings of various elements lay typically 10% from the measured ones, and within 25% four times in five, though small ones can be far off."}, "notes": ["The gradients are for atoms at rest. Vzz is the tensor's principal value of largest size. A coupling is the size of eQVzz/h, for the isotope's tabulated quadrupole moment Q (Stone, IAEA, INDC(NDS)-0833, 2021)."], "caution": "Some of these results are doubtful; see the notes after them.", "values": {"sites": {"Zr": {"Vzz_1e21_V_per_m2": 3.19, "asymmetry": 0.28, "isotope": "91Zr", "quadrupole_coupling_size_MHz": 13.6, "highest_NQR_line_MHz": 4.01}, "Rh": {"Vzz_1e21_V_per_m2": null}, "Al": {"Vzz_1e21_V_per_m2": -2.23, "asymmetry": 0.35, "Vzz_axis": "along c", "isotope": "27Al", "quadrupole_coupling_size_MHz": 7.91, "highest_NQR_line_MHz": 2.32}, "Ge": {"Vzz_1e21_V_per_m2": -7.12, "asymmetry": 0.0, "isotope": "73Ge", "quadrupole_coupling_size_MHz": 33.8, "highest_NQR_line_MHz": 5.63}}}, "structure": {"cell": {"a": 6.685, "c": 4.014}, "sites": [["Zr", "3f", 0.4217, 0, 0], ["Rh", "1a", 0, 0, 0], ["Al", "3g", 0.7638, 0, 0.5], ["Ge", "2d", "1/3", "2/3", 0.5]], "relaxed_in": "r²SCAN", "starting_structure": "a calculated one from the Alexandria database"}, "ground_state": {"method": "r²SCAN", "program": "dft", "energy_above_hull_meV_per_atom": 82, "magnetic_order": "none"}, "notes_on_the_results": {"notes": ["In 10²¹ V/m², Vzz comes out as −0.09 (asymmetry 0.00) at Rh. That isn't given as a value, since it changes much with the k-points.", "By Löwdin's projections, Al's p orbital along the axis of Vzz holds 0.91 electrons, and the two across it 0.71 each on average. These counts move charge from anions to cations, so they compare only between sites with like neighbours, and to about 0.03 electron. In our tests an imbalance of under 0.2 electron followed the gradient poorly.", "At Zr and Ge, a coarser mesh of k-points may change the gradient by up to a quarter, or by 0.04 × 10²¹ V/m² where it is small."]}, "run_times": {"this_property": ["r²SCAN single point with electric field gradients (9 atoms, 2,880 k-points): 16 s on 16 vCPUs (AMD EPYC).", "r²SCAN single point with electric field gradients (9 atoms, 1,600 k-points): 28 s on 4 vCPUs (AMD EPYC).", "r²SCAN single point (9 atoms, 768 k-points): 25 s on 4 vCPUs (AMD EPYC).", "Together these used 7.8 vCPU-minutes."]}}